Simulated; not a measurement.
{"formula": "PdTe", "space_group": "R-3m", "property": "relaxed structure and formation energy", "method": {"name": "r²SCAN+rVV10", "program": "dft", "known_error": "On layered crystals in our tests, it missed measured formation enthalpies by 0.08 eV per atom and volumes by 1.9% on average. Its competing phases and elements may have used any of our builds. Put on one zero, their energies agreed within 0.13 meV per atom in nine of ten, but about one magnetic run in fifty ended in another state."}, "notes": ["A learned potential took the relaxation's first steps, and DFT finished it. No distortion of lower symmetry was looked for, except any that an order of spins or orbitals brings, so the crystal may be unstable against one.", "The values with spin–orbit coupling rest on a further run, with no atom moved. All the others leave it out.", "The hull is built from a list of measured and predicted phases of these elements, in the same method. Most of those were relaxed by a learned potential and then loosely by DFT, which in a few left the potential's cell as it was.", "In our tests the cohesive energies of 22 transition metals missed by 0.4 eV per atom on average, and a compound carries its elements' errors in proportion.", "The states at the Fermi level are averaged over about 0.1 eV.", "The formation energy is relative to fcc Pd (ferromagnetic in r²SCAN+rVV10, unlike the real metal; the moments lower that metal by about 10 meV per Pd atom) and trigonal Te."], "values": {"formation_energy_eV_per_atom": -0.302, "energy_above_hull_meV_per_atom": 72, "cohesive_energy_eV_per_atom": 3.78, "band_gap_eV": 0.0, "states_at_fermi_level_per_eV_per_atom": 0.49, "unenhanced_sommerfeld_coefficient_mJ_per_K2_per_mol_of_atoms": 1.16, "density_g_per_cm3": 8.58, "volume_Å3_per_atom": 22.64, "magnetic_order": "none", "formation_energy_with_spin_orbit_eV_per_atom": -0.296, "band_gap_with_spin_orbit_eV": 0.0, "states_at_fermi_level_with_spin_orbit_per_eV_per_atom": 0.5, "dimensions_of_bonding": 2, "is_polar": false, "nearest_neighbours_Å": {"Pd–Te": 2.61}, "neighbours": {"Pd": "3 Te at 2.61 Å and 3 Pd at 2.69 Å [3 more Te at 3.48 Å]", "Te": "3 Pd at 2.61 Å"}, "lowest_mixture_of_other_formulas": [{"formula": "Pd3Te2", "space_group": "R32", "share_of_atoms": 0.625, "formation_energy_eV_per_atom": -0.389, "structure_is_from": "OQMD"}, {"formula": "PdTe2", "space_group": "P-3m1", "share_of_atoms": 0.375, "formation_energy_eV_per_atom": -0.349, "structure_is_from": "the Materials Project"}], "energy_above_that_mixture_meV_per_atom": 72}, "measured": ["Measured on PdTe (P63/mmc): Sommerfeld coefficient 3.15 mJ/(K² mol of atoms) (below 10 K, from the heat capacity, on a polycrystal).", "Measured on PdTe (NiAs type, P63/mmc): band gap 0 eV (a metal, no gap).", "Measured on PdTe (P63/mmc): cohesive energy 626 kJ/mol, or 3.24 eV per atom (heats of formation).", "Measured on PdTe (P63/mmc): cohesive energy 626 kJ/mol (heats of formation).", "Measured on PdTe (kotulskite, nickeline type, P63/mmc): density 9.18 g/cm³.", "Measured on PdTe (P63/mmc): formation enthalpy -39 kJ/mol, or -0.2 eV/atom (298 K).", "Measured on PdTe (P63/mmc): formation enthalpy -9 kcal/mol, or -0.195 eV/atom (298 K).", "Measured on PdTe (P63/mmc): formation enthalpy -9 kcal/mol (298 K).", "Measured on TePd (P63/mmc): volume 21.17 Å³/atom (diffraction)."], "structure": {"cell": {"a": 4.005, "c": 19.559}, "sites": [["Pd", "6c", 0, 0, 0.1314], ["Te", "6c", 0, 0, 0.4026]], "relaxed_in": "r²SCAN+rVV10", "before_relaxation": {"source": "a calculated one from the Alexandria database", "space_group": "R-3m", "cell": {"a": 4.054, "c": 19.737}, "sites": [["Pd", "6c", 0, 0, 0.131], ["Te", "6c", 0, 0, 0.4029]]}}, "notes_on_the_results": {"notes": ["Through its 3 Te, Pd shares corners with 6 Pd (Pd–Te–Pd 100°).", "The strongest bonds, judged by their lengths, form layers, and the shortest contact between those is Te–Te at 3.56 Å.", "Another structure of this formula, a measured one (COD 1538227) in space group P6_3/mmc, lies 58 meV per atom below the crystal. That structure has a formation energy of −0.360 eV per atom and 21.5 Å³ per atom, and is listed with 4 atoms in its primitive cell. On its own mesh of k-points, that structure's gap is zero in r²SCAN+rVV10.", "The relaxed crystal is itself among the listed phases, one built by analogy with a form of PtTe.", "No lower state came from starting with parallel spins."]}, "run_times": {"relaxation_and_ground_state": ["The learned potential PET-MAD, first guess at the structure, which DFT may not use (4 atoms): 9 s on 4 vCPUs (AMD EPYC).", "r²SCAN+rVV10 single point, 4 runs (4 atoms): from 5 s (392 k-points, light settings) to 9 s (392 k-points, spin-polarised, light settings) on 4 vCPUs (AMD EPYC), summing to 28 s.", "r²SCAN+rVV10 relaxation (4 atoms, 500 k-points, 7 steps): 18 s on 4 vCPUs (AMD EPYC).", "r²SCAN+rVV10 relaxation (4 atoms, 2,704 k-points, 5 steps): 13 s on 16 vCPUs (AMD EPYC).", "r²SCAN+rVV10 single point with band energies (4 atoms, 500 k-points, bands at 264 k-points): 10 s on 4 vCPUs (AMD EPYC).", "r²SCAN+rVV10 single point with density of states (4 atoms, 1,568 k-points): 14 s on 4 vCPUs (AMD EPYC).", "r²SCAN+rVV10+SOC single point with density of states (4 atoms, 1,568 k-points): 21 s on 16 vCPUs (AMD EPYC).", "Together these used 14 vCPU-minutes."]}}